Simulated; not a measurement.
{"formula": "C17H17ClN2O", "space_group": "P-1", "property": "Bader charges", "method": {"name": "r²SCAN+rVV10, with Bader's analysis of the density", "program": "our DFT code", "known_error": "In our tests on over 100 crystals, our DFT code's and VASP's mean charges of an element differed by 0.01 e in the median, and by about 0.3 e at most, in perchlorates, where our DFT code's match a calculation with all the electrons."}, "notes": ["Sites are numbered by element in the order of the structure's list, and are given only where an element's atoms differ by 0.05 e or more.", "A Bader charge is not an oxidation state: in a salt it's usually smaller, and in an alloy it also counts how the atoms share the space.", "Our own script averages the atoms' charges, and gives any maximum of the density on a bond between two like atoms of a non-metal or metalloid to those atoms.", "The remaining notes are on the crystal's structure and ground state.", "In a crystal of molecules, the gap in r²SCAN+rVV10 was typically 35 to 45% narrower than by G₀W₀ in our tests."], "values": {"mean_charges_e": {"C": 0.17, "H": 0.07, "O": -1.26, "N": -1.26, "Cl": -0.25}, "charges_of_unlike_sites_e": {"C1": 0.35, "C2": -0.03, "C3": 1.46, "C4": 0.01, "C5": -0.03, "C6": -0.02, "C7": -0.02, "C8": -0.03, "C9": -0.04, "C10": -0.01, "C11": 0.02, "C12": 0.51, "C13": -0.01, "C14": 0.72, "C15": -0.04, "C16": 0.02, "C17": -0.02, "H1": 0.08, "H2": 0.07, "H3": 0.06, "H4": 0.05, "H5": 0.07, "H6": 0.02, "H7": 0.04, "H8": 0.02, "H9": 0.03, "H10": 0.02, "H11": 0.02, "H12": 0.03, "H13": 0.03, "H14": 0.05, "H15": 0.03, "H16": 0.07, "H17": 0.5}, "mean_basin_volumes_Å3": {"C": 9.8, "H": 6.5, "O": 17.6, "N": 12.3, "Cl": 31.4}}, "structure": {"cell": {"a": 6.835, "b": 9.739, "c": 10.838, "alpha": 88.02, "beta": 85.48, "gamma": 86.29}, "sites": [["C", "2i", -0.0112, 0.3078, 0.154], ["C", "2i", -0.014, 0.4436, 0.1896], ["C", "2i", 0.0207, 0.2318, 0.9462], ["C", "2i", 0.0384, 0.8675, 0.3792], ["C", "2i", 0.0428, 0.1508, 0.7314], ["C", "2i", 0.0727, 0.805, 0.1641], ["C", "2i", 0.0847, 0.2043, 0.2227], ["C", "2i", 0.076, 0.475, 0.2947], ["C", "2i", 0.1765, 0.2371, 0.3266], ["C", "2i", 0.173, 0.373, 0.3646], ["C", "2i", 0.2406, 0.8385, 0.3835], ["C", "2i", 0.2771, 0.7786, 0.1695], ["C", "2i", 0.2772, 0.4104, 0.474], ["C", "2i", 0.3169, 0.7466, 0.9454], ["C", "2i", 0.352, 0.891, 0.8915], ["C", "2i", 0.3612, 0.7955, 0.2821], ["C", "2i", 0.4307, 0.6378, 0.8663], ["H", "2i", 0.0505, 0.0988, 0.5395], ["H", "2i", 0.0871, 0.4761, 0.8648], ["H", "2i", 0.0892, 0.0987, 0.1936], ["H", "2i", 0.0719, 0.5809, 0.3229], ["H", "2i", 0.1994, 0.1319, 0.7387], ["H", "2i", 0.2287, 0.5137, 0.5042], ["H", "2i", 0.2545, 0.156, 0.3779], ["H", "2i", 0.252, 0.3382, 0.5521], ["H", "2i", 0.2775, 0.9702, 0.9502], ["H", "2i", 0.2976, 0.9026, 0.7994], ["H", "2i", 0.3974, 0.6498, 0.7697], ["H", "2i", 0.3988, 0.5347, 0.9011], ["H", "2i", 0.4359, 0.4078, 0.4509], ["H", "2i", 0.4127, 0.3495, 0.1286], ["H", "2i", 0.5097, 0.9058, 0.8835], ["H", "2i", 0.517, 0.7717, 0.2888], ["H", "2i", 0.4651, 0.27, 0.9302], ["O", "2i", 0.2019, 0.2325, 0.9471], ["N", "2i", 0.1017, 0.7252, 0.9552], ["N", "2i", 0.3861, 0.729, 0.0692], ["Cl", "2i", 0.3423, 0.8574, 0.5236]], "relaxed_in": "r²SCAN+rVV10", "starting_structure": "a measured one from the Crystallography Open Database"}, "ground_state": {"method": "r²SCAN+rVV10", "program": "our DFT code", "energy_above_hull_meV_per_atom": 184, "magnetic_order": "none"}, "notes_on_the_results": {"notes": ["The basins leave out 2% of the cell, where the density is under 0.001 electrons per bohr³.", "The remaining notes are on the crystal's structure and ground state.", "Its volume ends 7% smaller than in the measured structure from which it began. The calculation leaves out thermal and zero-point expansion."]}, "run_times": {"this_property": ["Our DFT code, r²SCAN+rVV10 single point with Bader charges (76 atoms, 60 k-points): 26 s on 16 vCPUs (AMD EPYC)."]}}